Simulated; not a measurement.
{"formula": "CeNp3O8", "space_group": "Cmmm", "property": "relaxed structure and formation energy", "method": {"name": "r²SCAN+U (U = 1 eV on Ce and 1 eV on Np)", "program": "dft", "known_error": "On 18 oxides and halides of Np and Pu in our tests, each left out of the fit of its elements' energies, it missed measured formation enthalpies by 0.04 eV per atom on average, but, partly against estimated enthalpies, it put some halides 0.05 to 0.27 too low."}, "notes": ["A learned potential took the relaxation's first steps, and DFT finished it. No distortion of lower symmetry was looked for, except any that an order of spins or orbitals brings, so the crystal may be unstable against one.", "The values with spin–orbit coupling rest on a further run, with no atom moved and the spins started along c. All the others leave it out.", "The hull is built from a list of measured and predicted phases of these elements, in the same method. Most of those were relaxed by a learned potential and then loosely by DFT, which in a few left the potential's cell as it was.", "The energies of the metals with a U, and of O₂, F₂ and Cl₂, each have a shift that is fitted to measured formation enthalpies.", "A label such as Np1 counts that element's sites, in the structure's order.", "The formation energy is relative to Ce's fitted energy, Np's fitted energy and O₂'s fitted energy.", "The moments on neptunium are the spins alone, without the orbital moment, which opposes the spin and is usually as large or larger. The real moments on neptunium, and their order, may be quite different, or they may vanish.", "Neptunium has no stable isotope, so this crystal is radioactive.", "The formation energy isn't corrected for spin–orbit coupling.", "In our tests on UO₂, CeO₂ and CeF₃, the gap in r²SCAN+U was about 1 to 3 eV too narrow (against the measured gaps in Chen and Kaltsoyannis, J. Phys. Chem. C 126, 11426, 2022; Lukens et al., Chemical Science, 2023; and Itoh et al., Journal of Luminescence, 2009).", "With spin–orbit coupling a gap in r²SCAN+U is usually too narrow, so it needn't be nearer the real one than the gap without.", "r²SCAN+U can choose the wrong magnetic order, or give one to a crystal that really has none."], "caution": "Some of these results are doubtful; see the notes after them.", "structure": {"cell": {"a": 7.687, "b": 10.875, "c": 3.848}, "sites": [["Ce", "2a", 0, 0, 0], ["Np", "2b", 0.5, 0, 0], ["Np", "4f", 0.25, 0.25, 0.5], ["O", "4j", 0, 0.126, 0.5], ["O", "4j", 0, 0.3752, 0.5], ["O", "8p", 0.2488, 0.3746, 0]], "relaxed_in": "r²SCAN+U (U = 1 eV on Ce and 1 eV on Np)", "before_relaxation": {"source": "a calculated one, made by putting other elements into a structure from the Materials Project or the Crystallography Open Database and relaxing it with the learned potential PET-OMat", "space_group": "Cmmm", "cell": {"a": 7.658, "b": 10.836, "c": 3.832}, "sites": [["Ce", "2a", 0, 0, 0], ["Np", "2b", 0.5, 0, 0], ["Np", "4f", 0.25, 0.25, 0.5], ["O", "4j", 0, 0.1303, 0.5], ["O", "4j", 0, 0.3767, 0.5], ["O", "8p", 0.2438, 0.3732, 0]]}}, "values": {"formation_energy_eV_per_atom": -3.69, "energy_above_hull_meV_per_atom": 0, "band_gap_eV": 0.94, "gap_is_direct": true, "least_direct_gap_eV": 0.94, "density_g_per_cm3": 10.11, "volume_Å3_per_atom": 13.4, "magnetic_order": "ferromagnetic", "kind_of_order_is_decided_in_this_method": true, "net_moment_μB_per_formula_unit": 9.0, "band_gap_with_spin_orbit_eV": 0.71, "dimensions_of_bonding": 3, "is_polar": false, "nearest_neighbours_Å": {"Np–O": 2.35, "Ce–O": 2.36}, "neighbours": {"Ce": "8 O at 2.36 Å [CeO₈ cube]", "Np1": "8 O at 2.35 Å [NpO₈ cube]", "Np2": "8 O at 2.35 Å [NpO₈ cube]", "O1": "2 Np at 2.35 Å and 2 Ce at 2.36 Å", "O2": "4 Np at 2.35 Å", "O3": "3 Np at 2.35 Å and 1 Ce at 2.36 Å"}, "shortest_distances_of_other_pairs_Å": {"Ce–Np": 3.84, "Np–Np": 3.84, "Ce–Ce": 3.85}, "lowest_mixture_of_other_formulas": [{"formula": "CeNp5O12", "space_group": "C2/m", "share_of_atoms": 0.5, "formation_energy_eV_per_atom": -3.681, "structure_is_by_analogy": true}, {"formula": "CeNp2O6", "space_group": "Immm", "share_of_atoms": 0.5, "formation_energy_eV_per_atom": -3.7, "structure_is_by_analogy": true}], "energy_above_that_mixture_meV_per_atom": 0}, "notes_on_the_results": {"notes": ["Through its 8 O, Ce shares edges with 2 Ce and 10 Np. Through its 8 O, Np1 shares edges with 2 Ce and 10 Np. Through its 8 O, Np2 shares edges with 4 Ce and 8 Np.", "Another structure of this formula, one built by analogy with a form of CeTh₃O₈, in space group R-3m, lies 1 meV per atom above the crystal, which counts as a tie, and has nearly the same volume.", "The relaxed crystal is itself among the listed phases, one built by analogy.", "Occupations of the f shells' natural orbitals, out of 1 for each spin, with U = 1 eV on Ce and 1 eV on Np: Ce, majority 0.13, 0.08 × 2, 0.07, 0.04 × 2, 0.03 and minority 0.13, 0.06, 0.05 × 2, 0.03 × 3; Np1, majority 0.99 × 3, 0.14, 0.08 × 3 and minority 0.13, 0.06 × 3, 0.03 × 3; Np2, majority 0.99 × 3, 0.14, 0.08 × 3 and minority 0.13, 0.06 × 3, 0.03 × 3. These 5f orbitals are found without spin–orbit coupling, which would mix them, so the real states are combinations of them.", "The electrons with a U may settle in several states, and this is the lowest that a search found in this cell.", "The band gap is direct, at the zone-boundary point k = (0, 1, 0.5). Both edges of the gap belong to the majority spin. Here k is in the reciprocal axes of the conventional cell."]}, "run_times": {"relaxation_and_ground_state": ["r²SCAN+U single point, 16 runs: from 19 s (12 atoms, 32 k-points, spin-polarised, light settings) to 4.3 min (24 atoms, 48 k-points, spin-polarised, light settings) on 4 vCPUs, summing to 26 min.", "r²SCAN+U single point, 5 runs (spin-polarised): from 18 s (24 atoms, 48 k-points, light settings) to 6.4 min (48 atoms, 64 k-points) on 16 vCPUs, summing to 10 min.", "r²SCAN+U search for the lowest filling of the orbitals, 2 runs (12 atoms, 16 k-points, spin-polarised, light settings): 32 s to 2.3 min each on 4 vCPUs (Intel Xeon).", "r²SCAN+U relaxation (12 atoms, 120 k-points, spin-polarised, 6 steps): 44 s on 16 vCPUs (AMD EPYC).", "r²SCAN+U single point with band energies, 3 runs (12 atoms, 256 k-points, spin-polarised): from 37 s (bands at 33 k-points) to 43 s (bands at 143 k-points) on 16 vCPUs (Intel Xeon), summing to 1.9 min.", "r²SCAN+U single point with band energies (12 atoms, 80 k-points, bands at 13 k-points, spin-polarised): 57 s on 4 vCPUs (Intel Xeon).", "r²SCAN+U+SOC single point with band energies, 2 runs (12 atoms, 80 k-points): 2.3 min (bands at 13 k-points) and 2.4 min (with a search for the band edges over many further k-points) on 16 vCPUs.", "Together these used 6.7 vCPU-hours."]}}